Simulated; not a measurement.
{"material": "amorphous Ga₀.₉La₀.₁O₁.₂₉N₀.₁₄ on 4H-SiC", "family": "amorphous insulators on GaN and silicon carbide", "design": {"channel": "4H-SiC", "host": "Ga", "guest": "La", "share": 0.1, "nitrogen": 0.1}, "what": "one cell of amorphous Ga₀.₉La₀.₁O₁.₂₉N₀.₁₄", "formula": "Ga44La5N7O63", "method": "Quenched from the melt with the learned potential PET-MAD, which also gave the vibrations, and relaxed with its cell in r²SCAN (our DFT code). The gap with vibrations is from one snapshot, so its difference from the gap at rest is noisy. A gap is at Γ. It passes over one filled level for every 20 anions, and up to as many empty ones that are spread over fewer than ten atoms. The optical permittivity is from r²SCAN in VASP.", "check_against_measurements": {"summary": "Barriers for holes were compared with 18 photoemission values from three groups, mostly of simple oxides on GaN. A change of insulator within one group's values was 0.63 eV off, against 1.03 eV for predicting no change, but among the metal oxides alone it was hardly better than predicting no change. Barriers for electrons failed the same check (1.6 eV off, no better than no change), and oxynitrides, the interface's own dipole and the other properties are unchecked.", "properties": {"barrier for holes": {"bar": "missed, with an error in a change of 0.63 eV, where 0.5 was allowed and predicting no change gives 1.03", "least_change_taken_as_resolved": "0.65 eV"}}, "failed": {"barrier for electrons": "an error in a change of 1.63 eV, against a bar of 0.50 and 1.60 for predicting no change"}}, "known_limit": "Against 12 measured cases on GaN and SiC, ten of this method's conduction edges were within about 0.8 eV, as often high as low. MgO's was about 3 eV too low, and that of an oxide of Al and Ti 1.5 eV too high. So a change in the barrier for electrons between insulators was no better than predicting none.", "caveats": ["By our own rule, a cell is partly crystallised if its cations' strongest Bragg peak is over half a perfect crystal's. Glassy ones have 0.15 to 0.4 of it, and some lie between.", "The hybrid's gaps of these glasses can miss those of real films by about 2 eV either way. Silica's is 9.9 eV against a measured 8.9 (Afanas'ev and Stesmans, 2000), and MgO's barriers on GaN are 2.3 eV for holes and 0.1 for electrons, against a measured 1.2 and 2.8 (Supardan and colleagues, 2019)."], "quench_ps": 14.7, "partly_crystallised": false, "density_g_cm3": 5.159, "optical_permittivity_zz": 3.622, "gap_ev": {"r2scan": 2.713, "hse06": 3.736, "dielectric_dependent_pbe0": 4.701, "dielectric_dependent_pbe0_with_vibrations": 4.529}, "cations": {"Ga": {"anions_around": 4.227, "median_bond_angstrom": 1.882}, "La": {"anions_around": 6.8, "median_bond_angstrom": 2.486}}, "largest_force_left_ev_angstrom": 0.042, "structure_from_learned_potential": {"lattice_angstrom": [[11.591, 0.0, 0.0], [0.0, 11.591, 0.0], [0.0, 0.0, 11.591]], "sites_fractional": [["Ga", 0.7832, 0.2295, 0.8925], ["N", 0.4441, 0.9511, 0.16], ["Ga", 0.0689, 0.5051, 0.9072], ["O", 0.2093, 0.804, 0.6871], ["O", 0.3031, 0.0481, 0.6513], ["O", 0.293, 0.8301, 0.9494], ["O", 0.2667, 0.5616, 0.704], ["Ga", 0.3799, 0.2075, 0.3365], ["O", 0.6304, 0.5817, 0.8757], ["Ga", 0.5781, 0.8547, 0.1981], ["O", 0.0184, 0.9057, 0.9632], ["La", 0.3426, 0.3987, 0.6268], ["O", 0.8959, 0.1173, 0.5823], ["N", 0.5101, 0.9428, 0.8736], ["Ga", 0.6716, 0.2236, 0.3261], ["O", 0.7649, 0.7799, 0.9327], ["O", 0.419, 0.2129, 0.7543], ["O", 0.0906, 0.2275, 0.4593], ["O", 0.693, 0.1135, 0.4547], ["O", 0.6878, 0.0308, 0.7145], ["O", 0.6661, 0.5063, 0.6196], ["O", 0.5041, 0.5152, 0.1838], ["O", 0.4715, 0.4785, 0.4577], ["O", 0.9182, 0.0178, 0.3555], ["O", 0.4906, 0.3894, 0.9768], ["Ga", 0.0345, 0.4534, 0.1668], ["Ga", 0.7556, 0.722, 0.368], ["O", 0.1408, 0.0492, 0.8433], ["Ga", 0.0018, 0.0906, 0.4646], ["Ga", 0.9711, 0.029, 0.8613], ["Ga", 0.461, 0.2405, 0.9136], ["La", 0.1885, 0.2263, 0.1059], ["Ga", 0.2135, 0.1511, 0.5455], ["O", 0.9097, 0.7445, 0.3909], ["La", 0.5143, 0.0985, 0.6117], ["O", 0.6481, 0.2577, 0.6328], ["Ga", 0.6937, 0.6199, 0.7294], ["Ga", 0.6558, 0.6837, 0.9984], ["O", 0.2966, 0.2107, 0.9319], ["O", 0.9988, 0.1456, 0.1348], ["O", 0.2658, 0.1174, 0.2785], ["Ga", 0.2956, 0.9745, 0.2148], ["Ga", 0.822, 0.9891, 0.6474], ["O", 0.1328, 0.0136, 0.5122], ["Ga", 0.4437, 0.8797, 0.0056], ["O", 0.1665, 0.6778, 0.4553], ["N", 0.7426, 0.5706, 0.0857], ["O", 0.6558, 0.7694, 0.7141], ["Ga", 0.8885, 0.6527, 0.1027], ["O", 0.8755, 0.8118, 0.1315], ["Ga", 0.5523, 0.0825, 0.1529], ["O", 0.0964, 0.4068, 0.0256], ["O", 0.7678, 0.9001, 0.5284], ["O", 0.8096, 0.0298, 0.9331], ["Ga", 0.1046, 0.3822, 0.4099], ["Ga", 0.7609, 0.9851, 0.3822], ["Ga", 0.7932, 0.4636, 0.967], ["Ga", 0.4146, 0.6321, 0.1244], ["Ga", 0.2639, 0.1444, 0.7889], ["Ga", 0.1779, 0.9384, 0.9526], ["N", 0.6876, 0.8587, 0.3107], ["O", 0.9294, 0.1844, 0.827], ["Ga", 0.8684, 0.2321, 0.1573], ["Ga", 0.2627, 0.7559, 0.3558], ["Ga", 0.3596, 0.4833, 0.3415], ["O", 0.9333, 0.931, 0.7389], ["O", 0.4906, 0.438, 0.7547], ["O", 0.8946, 0.3366, 0.6319], ["O", 0.3538, 0.5852, 0.9813], ["O", 0.134, 0.3711, 0.2551], ["O", 0.0257, 0.6439, 0.6227], ["O", 0.2461, 0.4424, 0.4509], ["N", 0.5266, 0.746, 0.0798], ["O", 0.0051, 0.604, 0.193], ["O", 0.197, 0.0152, 0.0894], ["O", 0.1298, 0.6505, 0.8812], ["O", 0.8988, 0.3788, 0.2263], ["O", 0.1964, 0.8528, 0.2493], ["La", 0.0193, 0.9429, 0.1932], ["Ga", 0.7859, 0.2362, 0.555], ["O", 0.3289, 0.8605, 0.4513], ["Ga", 0.2512, 0.9112, 0.5786], ["Ga", 0.4744, 0.528, 0.8851], ["Ga", 0.9427, 0.4956, 0.6404], ["O", 0.3554, 0.2139, 0.494], ["O", 0.6514, 0.9646, 0.0881], ["Ga", 0.6642, 0.5035, 0.2108], ["Ga", 0.495, 0.3517, 0.1357], ["O", 0.4338, 0.6904, 0.8024], ["O", 0.7505, 0.1403, 0.215], ["O", 0.9234, 0.5675, 0.9553], ["O", 0.6316, 0.6996, 0.4801], ["O", 0.7655, 0.3187, 0.4198], ["O", 0.6289, 0.1819, 0.8937], ["O", 0.4975, 0.8944, 0.617], ["O", 0.3318, 0.6317, 0.2689], ["O", 0.0396, 0.4327, 0.7671], ["Ga", 0.6139, 0.5414, 0.4718], ["Ga", 0.7888, 0.9031, 0.0314], ["O", 0.4769, 0.1975, 0.0771], ["O", 0.1671, 0.2376, 0.685], ["Ga", 0.6487, 0.0237, 0.8693], ["N", 0.9792, 0.4821, 0.4619], ["Ga", 0.8513, 0.4428, 0.3682], ["O", 0.5255, 0.1488, 0.3038], ["Ga", 0.2841, 0.6862, 0.8593], ["Ga", 0.6299, 0.8285, 0.5647], ["Ga", 0.186, 0.663, 0.6186], ["Ga", 0.012, 0.278, 0.7254], ["N", 0.7291, 0.5534, 0.3499], ["O", 0.8275, 0.3109, 0.0218], ["O", 0.6359, 0.3455, 0.2166], ["O", 0.3738, 0.3451, 0.2508], ["Ga", 0.0091, 0.6446, 0.4503], ["La", 0.9578, 0.7437, 0.8086], ["O", 0.8469, 0.5941, 0.7285], ["Ga", 0.5071, 0.8252, 0.7645], ["Ga", 0.6359, 0.3837, 0.7214], ["O", 0.7502, 0.3819, 0.8334]]}, "structure_after_r2scan": {"lattice_angstrom": [[11.262, -0.05, 0.2], [-0.05, 11.733, -0.086], [0.2, -0.086, 11.863]], "sites_fractional": [["Ga", 0.7863, 0.2356, 0.8867], ["N", 0.4523, 0.9553, 0.1671], ["Ga", 0.0712, 0.5017, 0.9048], ["O", 0.1873, 0.8121, 0.676], ["O", 0.2997, 0.0508, 0.6465], ["O", 0.2936, 0.8317, 0.969], ["O", 0.2683, 0.5562, 0.6663], ["Ga", 0.3721, 0.2085, 0.3375], ["O", 0.6176, 0.5821, 0.8776], ["Ga", 0.5857, 0.8568, 0.2017], ["O", 0.0177, 0.9025, 0.9534], ["La", 0.3572, 0.409, 0.6068], ["O", 0.894, 0.1216, 0.5781], ["N", 0.5164, 0.937, 0.8855], ["Ga", 0.6682, 0.2243, 0.3302], ["O", 0.7716, 0.7681, 0.9285], ["O", 0.435, 0.1821, 0.7693], ["O", 0.092, 0.2341, 0.4626], ["O", 0.6903, 0.114, 0.4516], ["O", 0.6877, 0.038, 0.7143], ["O", 0.6395, 0.5081, 0.6277], ["O", 0.4961, 0.513, 0.1924], ["O", 0.477, 0.4816, 0.4451], ["O", 0.9163, 0.0246, 0.3533], ["O", 0.4998, 0.3792, 0.99], ["Ga", 0.0329, 0.4522, 0.1618], ["Ga", 0.759, 0.7217, 0.3695], ["O", 0.1485, 0.0499, 0.8487], ["Ga", 0.0028, 0.098, 0.4584], ["Ga", 0.9743, 0.0268, 0.8548], ["Ga", 0.4662, 0.2308, 0.9214], ["La", 0.1873, 0.2261, 0.1059], ["Ga", 0.2123, 0.1553, 0.551], ["O", 0.9152, 0.7455, 0.3944], ["La", 0.5142, 0.0944, 0.6041], ["O", 0.6425, 0.2626, 0.6296], ["Ga", 0.6829, 0.6202, 0.7332], ["Ga", 0.6547, 0.68, 0.9979], ["O", 0.2945, 0.223, 0.9327], ["O", 0.9908, 0.1447, 0.1292], ["O", 0.2563, 0.1198, 0.2784], ["Ga", 0.2965, 0.9808, 0.215], ["Ga", 0.8263, 0.9937, 0.6475], ["O", 0.1295, 0.0207, 0.5108], ["Ga", 0.4521, 0.882, 0.0187], ["O", 0.168, 0.6822, 0.4522], ["N", 0.7371, 0.5677, 0.0837], ["O", 0.6535, 0.7697, 0.72], ["Ga", 0.8896, 0.6498, 0.0948], ["O", 0.8797, 0.8066, 0.1234], ["Ga", 0.5704, 0.0847, 0.1557], ["O", 0.0986, 0.4079, 0.022], ["O", 0.7678, 0.9045, 0.5328], ["O", 0.8132, 0.0195, 0.9254], ["Ga", 0.1061, 0.3836, 0.4042], ["Ga", 0.7579, 0.9801, 0.3911], ["Ga", 0.7909, 0.4634, 0.9655], ["Ga", 0.4175, 0.6348, 0.1325], ["Ga", 0.2696, 0.1483, 0.7912], ["Ga", 0.1789, 0.9418, 0.9564], ["N", 0.6872, 0.8552, 0.3184], ["O", 0.9316, 0.1833, 0.8212], ["Ga", 0.8604, 0.2351, 0.1473], ["Ga", 0.2618, 0.7656, 0.3551], ["Ga", 0.3675, 0.4871, 0.3296], ["O", 0.938, 0.9321, 0.7323], ["O", 0.4761, 0.417, 0.7738], ["O", 0.8952, 0.338, 0.6324], ["O", 0.3586, 0.5841, 0.9909], ["O", 0.127, 0.3696, 0.2503], ["O", 0.0249, 0.6391, 0.6188], ["O", 0.251, 0.4429, 0.4374], ["N", 0.5295, 0.747, 0.0867], ["O", 0.002, 0.6004, 0.1862], ["O", 0.1971, 0.0163, 0.0914], ["O", 0.1371, 0.6448, 0.8758], ["O", 0.8905, 0.3782, 0.2196], ["O", 0.1939, 0.8609, 0.2539], ["La", 0.0136, 0.943, 0.1942], ["Ga", 0.7862, 0.2401, 0.5533], ["O", 0.3304, 0.866, 0.4518], ["Ga", 0.2427, 0.9174, 0.5749], ["Ga", 0.472, 0.5046, 0.9019], ["Ga", 0.9427, 0.495, 0.64], ["O", 0.3565, 0.2164, 0.493], ["O", 0.6664, 0.9558, 0.0941], ["Ga", 0.6628, 0.5037, 0.2133], ["Ga", 0.4971, 0.3398, 0.1422], ["O", 0.4176, 0.6985, 0.7944], ["O", 0.7344, 0.1459, 0.2045], ["O", 0.9235, 0.5665, 0.9499], ["O", 0.6418, 0.6985, 0.4907], ["O", 0.7665, 0.3176, 0.4196], ["O", 0.6356, 0.1776, 0.9023], ["O", 0.4954, 0.8943, 0.6259], ["O", 0.3302, 0.6401, 0.2702], ["O", 0.0374, 0.4338, 0.7673], ["Ga", 0.6189, 0.5441, 0.475], ["Ga", 0.7985, 0.8938, 0.0191], ["O", 0.4794, 0.1882, 0.0807], ["O", 0.1716, 0.2386, 0.6888], ["Ga", 0.6526, 0.0236, 0.8661], ["N", 0.9767, 0.4817, 0.458], ["Ga", 0.8513, 0.4422, 0.3629], ["O", 0.5214, 0.1516, 0.3052], ["Ga", 0.2902, 0.6913, 0.889], ["Ga", 0.6315, 0.8251, 0.5753], ["Ga", 0.1905, 0.6706, 0.6102], ["Ga", 0.0136, 0.282, 0.7237], ["N", 0.7307, 0.5551, 0.3475], ["O", 0.8287, 0.3139, 0.0151], ["O", 0.6353, 0.3477, 0.2237], ["O", 0.3695, 0.3403, 0.2496], ["Ga", 0.0092, 0.6416, 0.4515], ["La", 0.9647, 0.7429, 0.7968], ["O", 0.8399, 0.592, 0.7258], ["Ga", 0.4997, 0.8298, 0.7712], ["Ga", 0.6296, 0.3817, 0.7255], ["O", 0.7454, 0.3832, 0.8334]]}, "run_times": ["r²SCAN and HSE06 on the channel's crystal in our DFT code (8 atoms): 8 s on 16 vCPUs (Intel Xeon).", "melt, quench and vibrations of the glass with PET-MAD, 6 runs (119 atoms): 1,901 to 2,742 s each on 4 vCPUs (AMD EPYC).", "r²SCAN relaxation of the glass in our DFT code, 6 runs (119 atoms): 201 to 682 s each on 16 vCPUs (AMD EPYC, Intel Xeon).", "levels of the glass in our DFT code, once with HSE06 and twice with dielectric-dependent PBE0, 6 runs (119 atoms): 408 to 1,055 s each on 16 vCPUs (AMD EPYC, Intel Xeon).", "melt and quench of the insulator on the channel with PET-MAD, 10 runs (296 atoms): 1,082 to 1,491 s each on 16 vCPUs (AMD EPYC).", "r²SCAN relaxation of the stack in our DFT code, 10 runs (392 atoms): 239 to 1,221 s each on 16 vCPUs (AMD EPYC, Intel Xeon)."]}